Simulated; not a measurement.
{"formula": "LaAc(AsO4)2", "space_group": "I-4m2", "property": "band gap", "method": {"name": "HSE06, without phonons or spin–orbit coupling, but for the values that name the coupling", "program": "dft", "known_error": "In our tests on crystals other than halides to which it gave 4 to 6 eV, HSE06 missed 14 measured band gaps by 0.4 eV on average, nearly always too narrow, and 28 edges of absorption by as much, either way."}, "notes": ["The change that spin–orbit coupling makes to the gap is from HSE06 made self-consistent with it.", "Coordinates of k are in the reciprocal axes of the conventional cell."], "structure": {"cell": {"a": 7.493, "c": 6.647}, "sites": [["La", "2a", 0, 0, 0], ["Ac", "2c", 0, 0.5, 0.25], ["As", "2b", 0, 0, 0.5], ["As", "2d", 0, 0.5, 0.75], ["O", "8i", 0.1731, 0, 0.6631], ["O", "8i", 0.3222, 0, 0.0921]], "relaxed_in": "r²SCAN", "starting_structure": "a calculated one from the Alexandria database"}, "values": {"band_gap_eV": 5.94, "gap_type": "indirect", "valence_top_at": "zone-boundary point k = (0.5, 0, 0.5)", "conduction_bottom_at": "Γ", "least_direct_gap_eV": 6.0, "least_direct_gap_at": "Γ", "band_gap_with_spin_orbit_eV": 5.88, "least_direct_gap_with_spin_orbit_eV": 5.97}, "ground_state": {"method": "r²SCAN", "program": "dft", "energy_above_hull_meV_per_atom": 37, "band_gap_eV": 4.75, "band_gap_with_spin_orbit_eV": 4.71, "magnetic_order": "none"}, "run_times": {"this_property": ["HSE06 single point with band energies, 2 runs (12 atoms, 3×3×3 k-mesh): 16 s (bands at 2 k-points) and 19 s (bands at 5 k-points) on 16 vCPUs (Intel Xeon).", "HSE06+SOC single point with band energies (12 atoms, 3×3×3 k-mesh, bands at 2 k-points): 2.4 min on 32 vCPUs (Intel Xeon).", "Together these used 85 vCPU-minutes."]}}